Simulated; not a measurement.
{"formula": "CaAg2AlF8", "space_group": "P2/m", "property": "refractive index and optical absorption", "method": {"name": "r²SCAN by independent particles, moved to HSE06's gap, without excitons, local fields, phonons or spin–orbit coupling", "program": "dft", "known_error": "We have no test on magnets, and in our tests on 54 other crystals with direct gaps over 1.2 eV, it missed the refractive index measured below the gap by 3% on average."}, "notes": ["In a magnet one shift for all transitions is crude, and those within an ion's own shell, which colour many such crystals, are missing.", "The onsets share the error of HSE06's gap. We have no test on such magnets, and in our tests on 44 magnetic insulators of 3d metals HSE06 missed the measured gap by 0.7 eV on average.", "The remaining notes are on the crystal's structure and ground state.", "r²SCAN can choose the wrong magnetic order, or give one to a crystal that really has none."], "caution": "Some of these results are doubtful; see the notes after them.", "values": {"refractive_index_at_long_wavelengths": 2.07, "electronic_permittivity": 4.28, "refractive_index_at_589_nm": 1.39, "refractive_index_at_589_nm_by_polarisation": {"along b": 0.86, "at 29° from a": 1.49, "at 33° from c": 1.69}, "birefringence_at_long_wavelengths": 1.332, "birefringence_at_589_nm": 0.824, "abbe_number": null, "onset_of_direct_absorption_at_1_per_μm_eV": 1.01, "onset_above_band_gap_eV": 0.06, "onset_of_direct_absorption_at_10_per_μm_eV": 1.01, "direct_absorption_at_589_nm_per_μm": 0.4, "efficiency_of_an_ideal_solar_cell_0.5_μm_thick_by_direct_absorption_percent": 16.8}, "structure": {"cell": {"a": 4.948, "b": 6.59, "c": 5.171, "beta": 93.49}, "sites": [["Ag", "2i", 0, 0.2693, 0], ["Ca", "1g", 0.5, 0, 0.5], ["Al", "1h", 0.5, 0.5, 0.5], ["F", "2m", 0.1378, 0, 0.2248], ["F", "2n", 0.1965, 0.5, 0.2798], ["F", "4o", 0.3618, 0.2972, 0.6895]], "relaxed_in": "r²SCAN", "starting_structure": "a calculated one from the Alexandria database"}, "ground_state": {"method": "r²SCAN", "program": "dft", "energy_above_hull_meV_per_atom": 66, "magnetic_order": "ferromagnetic", "kind_of_order_is_decided_in_this_method": false}, "notes_on_the_results": {"notes": ["Every transition is moved up by 0.49 eV, which makes the least direct gap 1.01 eV, as in HSE06. The band gap in HSE06 is 0.95 eV, and without phonons nothing is absorbed between the two.", "The transition across r²SCAN's least direct gap, at Γ, is weak: its Kane energy 2|p|²/m is 0.08 eV, as a mean over polarisations. No transition at that point up to 3.0 eV higher has a mean Kane energy of 1 eV. But absorption is strong just above that gap, so the transition across the least direct gap doesn't describe the edge.", "Some polarisation reaches 1 per μm at 1.01 eV, and each has done so by 1.55 eV. But they don't all reach it at once until 5.14 eV.", "Up to 8 eV, the mean ε₂, smoothed by 0.1 eV, has peaks of 12 at 1.1 eV, 0.13 at 2.3 eV and 1.1 at 4.2 eV.", "Light of 589 nm lies above the direct gap, so the index there is the real part of a complex one, which we haven't tested and which can change fast with the wavelength. The mean index rises by 0.1860 from 656 to 486 nm, for an Abbe number of 2.1, which doesn't count, since the crystal absorbs at or near those wavelengths.", "Sunlight (AM1.5G) offers 50.9 mA/cm² above the band gap of 0.95 eV, of which a film 500 nm thick on a mirror, with no reflection at its front, absorbs 28.1 by direct transitions. With only the radiative loss of a perfect absorber with that gap, a film's efficiency would be 16.8%.", "The remaining notes are on the crystal's structure and ground state.", "The magnetic order is undecided, since the lowest states are too close to rank with confidence.", "The gap depends on the order: in r²SCAN and on the same k-points, another state, with opposed spins and no net moment, has a gap that is 0.06 eV wider.", "Without a U, the gap in r²SCAN of a compound with moments on an open d shell can be several times too narrow."]}, "run_times": {"this_property": ["HSE06 single point with band energies (12 atoms, 54 k-points, bands at 6 k-points, spin-polarised): 37 s on 16 vCPUs (AMD EPYC).", "PBEsol+U single point, 2 runs (12 atoms, 20 k-points, spin-polarised): 7 s each on 4 vCPUs (AMD EPYC).", "PBEsol+U search for the lowest filling of the orbitals (12 atoms, 20 k-points, spin-polarised, light settings): 6 s on 4 vCPUs (AMD EPYC).", "HSE06 single point with band energies (12 atoms, 54 k-points, bands at 6 k-points, spin-polarised): 2.5 min on 16 vCPUs (AMD EPYC).", "r²SCAN single point with independent-particle optics, 2 runs (12 atoms, 256 k-points, spin-polarised): 30 s (1 k-point for the optics, 21 empty bands) and 3.8 min (42 empty bands, k·p interpolation between the k-points) on 16 vCPUs (AMD EPYC).", "Together these used 2.0 vCPU-hours."]}}